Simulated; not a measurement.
{"property": "formation energy and charge levels of a defect in a 2D semiconductor or insulator", "host": "monolayer arsenene (buckled honeycomb)", "formula": "As", "defect": "an adatom of In", "symbol": "In_ad", "series": ["Adatoms on monolayer arsenene, with what is put in changing", "Monolayers with In as an adatom, with the host changing"], "method": "Plane-wave PAW DFT in our DFT code, on a free-standing monolayer that repeats only in its plane, with no symmetry and no vibrations. r²SCAN+rVV10 made 92 rough relaxations in a cell of 32 sites at one k-point, from different sites, remade bonds, random moves and net spins, and from the lowest neutral shapes among 120 relaxations in a learned potential. The search had no starts from the learned potential PET-MAD. In 3,051 other cases its starts gave a neutral form over 0.1 eV (4% of a typical gap) below the other first starts' in 1.0%, and such a form of another defect in 2.4%. That test covered only neutral states. r²SCAN+rVV10 relaxed the lowest few at each charge in the main cell of 72 sites at Γ, and HSE06, which has no dispersion here, relaxed the lowest few of those, and each charge's shape at the next. r²SCAN+rVV10 also tried HSE06's lowest. rev-vdW-DF2 relaxed only r²SCAN+rVV10's lowest, or failing that HSE06's. Each of these three functionals has its own lattice, which is held. Forces were brought under 0.025 eV/Å. The charges from −2 to +2 were tried. The screened hybrid is a single point on HSE06's structure. It is r²SCAN with a share of exact exchange that follows the sheet's calculated screening, from 8% at short range to 100% at long range. Spin–orbit coupling is only in the values that name it, which are single points with any moment along the normal. Each listed charge's lowest state in the main cell was tested by our DFT code's search for lower electronic states. A charged cell is corrected to a lone defect by our own form of the dielectric-slab correction (after Komsa and others, Phys. Rev. X 4, 031044), with r²SCAN+rVV10's static polarisabilities and the far atoms' potentials.", "lab_check_and_known_error": "This kind missed its lab check for levels, sites and ionisation energies, and passed it for the type of doping. The levels were measured by tunnelling in Mo and W dichalcogenides on substrates, while these sheets are free, and are themselves uncertain by 0.1 to 0.35 eV. With spin–orbit shifts added, HSE06's one-electron levels missed 21 measured depths by 0.30 eV on average (14% of the gap, against a mark of 10%), mostly by being shallower, and ordered 87% of clearly different pairs rightly. Its charge transition levels missed 12 by 0.29 eV (15%), the screened hybrid's by 0.27 (14%), and both ordered only 55% rightly. HSE06 had the measured type of doping in 24 of 26 cases, and the site, shape or spin in 10 of 14, some of them measured on thicker crystals, and two hosts' ionisation energies missed by 3% on average. Before doubtful measurements were set aside those were 25 of 29, 10 of 15 and, for three hosts, 6%. No formation energy was checked against a measurement. In r²SCAN+rVV10, and mostly in Mo and W dichalcogenides, a cell about twice as large moved formation energies and levels by 0.02 eV on average (under 1% of the mean energy or gap), though a shallow carrier's can move by 0.2. In that functional VASP repeated 49 formation energies to 0.02 eV on average (0.7% of their mean size), and 99 levels to under 0.01 eV (0.3% of the gap). In 59 cases from across this kind, a search with three times the starts found an HSE06 state that was over 0.1 eV lower (4% of a typical gap) at 10 of 195 charges, by up to 0.85 eV, though at none in a Mo or W dichalcogenide.", "definitions": "A defect counts as named while its guests stay near their sites and no other atom leaves its own by most of a bond. Other defects of the same atoms, such as swaps, weren't searched in full. Charge transition levels are thermodynamic, between the lowest shapes and spins found at each charge, and include the weakly screened energy of charging a sheet in vacuum. Of the band gaps, only the screened hybrid's and G₀W₀'s have that energy too, so a level just beyond another method's edge (a negative depth) can be inside a free sheet's gap. The screened hybrid's depths can be a few tenths of an eV too large, as its gap is mostly wider than G₀W₀'s and lacks spin–orbit coupling. A substrate or a dielectric would narrow the gap, and make donors and acceptors shallower. A carrier spreads over the cell if its mean weight on the outer half of the atoms is over 60% of that on all. A charge that is only such a carrier isn't counted, and a method that doesn't hold a charge has no value for its levels. A defect that is positive at mid-gap acts as a donor, and one that is negative as an acceptor, while a neutral one may still be a deep trap. There two charges are given where a level lies within 0.1 eV, and a neutral defect's spread carrier counts as given up. The screening length is 2π times the in-plane polarisability. One-electron levels are Kohn–Sham eigenvalues above that method's valence band, aligned by the far atoms with no charge correction. They're among the ten bands on either side of the last filled one, less those that spread over the cell. Without spin or spin–orbit coupling each holds two electrons. HSE06's solid reservoirs have r²SCAN+rVV10's cells, which are scaled to its own minimum unless they hold layers, chains or molecules. In a limit that is rich in one of the host's elements, the monolayer sets the other's, and no further compound is considered. A method in which the monolayer is unstable against its elements has no such limits. Heights count from the bent sheet, and nearest atoms are in Å from the defect's middle, with z along the normal. Moments are Hirshfeld's. A small v is a vacancy.", "notes": ["In_ad(0) is counted, in r²SCAN+rVV10 and the runs that start from it, with another shape. There: One In lies 2.22 Å beyond the sheet's outer plane of atoms, bridging two atoms, with 2 As at 3.00 Å. The sheet bends by 0.3 Å across the cell.", "At the charge +2, r²SCAN+rVV10 didn't hold a further hole at the defect.", "At the charge -2, r²SCAN+rVV10 didn't hold a further electron at the defect."], "host_values": {"lattice_constants_Å": {"HSE06": [3.566], "r²SCAN+rVV10": [3.562], "rev-vdW-DF2": [3.593]}, "bonds_in_HSE06_Å": {"As–As": [2.47]}, "band_gap_eV": {"HSE06": 2.27, "screened hybrid": 3.08, "r²SCAN+rVV10": 1.92, "rev-vdW-DF2": 1.56, "r²SCAN+rVV10 with spin–orbit coupling": 1.8, "G₀W₀ from r²SCAN, on HSE06's structure": 3.05}, "valence_band_from_the_vacuum_eV": {"HSE06": -5.86, "screened hybrid": -6.29, "r²SCAN+rVV10": -5.67, "rev-vdW-DF2": -5.49, "r²SCAN+rVV10 with spin–orbit coupling": -5.54}, "static_screening_length_in_r²SCAN+rVV10_Å": 25.6}, "formation_energy_when_neutral_eV": {"caution": "Some of these results are doubtful; see the notes after them.", "from solid In (I4/mmm)": {"HSE06": 1.27, "r²SCAN+rVV10": 1.33, "rev-vdW-DF2": 1.07}, "notes_on_the_results": {"caution": ["The defect overlaps its images, so this value depends on the cell's size. In r²SCAN+rVV10 it moves by +0.12 eV from Γ to the zone's boundary. At the charge 0, r²SCAN+rVV10 has another shape or spin than HSE06, and rev-vdW-DF2 starts from that."]}}, "energy_released_as_the_free_neutral_atom_joins_the_sheet_eV": {"HSE06": 1.04, "r²SCAN+rVV10": 1.31, "rev-vdW-DF2": 1.35}, "charge_with_the_Fermi_level_at_mid_gap": {"HSE06": "+1", "screened hybrid": "+1", "r²SCAN+rVV10": "+1", "rev-vdW-DF2": "+1 or 0"}, "charges_stable_within_the_gap": {"HSE06": [1, 0], "screened hybrid": [1, 0, -1]}, "charge_transition_levels": [{"transition": "(+1/0)", "caution": "Some of these results are doubtful; see the notes after them.", "from_the_vacuum_eV": {"HSE06": -4.43, "screened hybrid": -4.47, "r²SCAN+rVV10": -4.52, "rev-vdW-DF2": -4.63, "r²SCAN+rVV10 with spin–orbit coupling": -4.52}, "above_the_valence_band_eV": {"HSE06": 1.43, "screened hybrid": 1.82, "r²SCAN+rVV10": 1.15, "rev-vdW-DF2": 0.86, "r²SCAN+rVV10 with spin–orbit coupling": 1.02}, "below_the_conduction_band_eV": {"HSE06": 0.84, "screened hybrid": 1.26, "r²SCAN+rVV10": 0.77, "rev-vdW-DF2": 0.7, "r²SCAN+rVV10 with spin–orbit coupling": 0.77}, "notes_on_the_results": {"caution": ["At the charge 0, r²SCAN+rVV10 has another shape or spin than HSE06, and rev-vdW-DF2 starts from that."]}}, {"transition": "(0/-1)", "caution": "Some of these results are doubtful; see the notes after them.", "from_the_vacuum_eV": {"HSE06": -3.55, "screened hybrid": -3.56, "r²SCAN+rVV10": -3.62, "r²SCAN+rVV10 with spin–orbit coupling": -3.63}, "above_the_valence_band_eV": {"HSE06": 2.31, "screened hybrid": 2.74, "r²SCAN+rVV10": 2.04, "r²SCAN+rVV10 with spin–orbit coupling": 1.92}, "below_the_conduction_band_eV": {"HSE06": -0.04, "screened hybrid": 0.34, "r²SCAN+rVV10": -0.12, "r²SCAN+rVV10 with spin–orbit coupling": -0.12}, "notes_on_the_results": {"caution": ["The defect overlaps its images, so this value depends on the cell's size. In r²SCAN+rVV10 it moves by +0.34 eV from Γ to the zone's boundary. At the charge 0, r²SCAN+rVV10 has another shape or spin than HSE06, and rev-vdW-DF2 starts from that."]}}], "agreement_of_the_methods": "HSE06, r²SCAN+rVV10 and rev-vdW-DF2 agree on the sign of the formation energy from the elements, and span 0.26 eV, or 20% of the largest. HSE06, screened hybrid, r²SCAN+rVV10 and rev-vdW-DF2 agree on its charge at mid-gap, though a level lies close to there. From the vacuum, the 4 functionals' (+1/0) levels span 0.20 eV, or 9% of HSE06's gap. From the vacuum, the 3 functionals' (0/-1) levels span 0.07 eV, or 3% of HSE06's gap.", "states": [{"charge": 1, "method": "HSE06", "net_spin_μB": 0, "structure": "One In lies 2.33 Å beyond the sheet's outer plane of atoms, in line with a site of As on the sheet's far side along the normal, with 3 As at 3.18 Å. The sheet bends by 0.3 Å across the cell.", "Bader_charges_e": ["In +0.65"], "one_electron_levels_in_the_gap_eV": {"HSE06": ["2.01 (×2): empty, 88% on As, 12% on In"], "r²SCAN+rVV10 with spin–orbit coupling": ["1.50 (×2): empty", "1.54 (×2): empty"]}, "charge_correction_eV": 0.81, "nearest_atoms": ["In 0.00 0.00 2.73", "As 1.74 1.00 0.26", "As -1.74 1.00 0.26", "As 0.00 -2.02 0.27", "As 0.00 -0.01 -1.17"], "next_states_found": [{"higher_by_eV": {"HSE06": 0.09}, "net_spin_μB": 0, "structure": "One In lies 2.40 Å beyond the sheet's outer plane of atoms, in a hollow, with 3 As at 3.24 Å. The sheet bends by 0.4 Å across the cell."}]}, {"charge": 0, "method": "HSE06", "net_spin_μB": 1, "structure": "One In lies 2.34 Å beyond the sheet's outer plane of atoms, in a hollow, with 3 As at 3.16 Å. The sheet bends by 0.3 Å across the cell.", "largest_moments_μB": ["In 0.18", "As 0.10", "As 0.10", "As 0.10"], "Bader_charges_e": ["In +0.51"], "one_electron_levels_in_the_gap_eV": {"HSE06": ["1.62: up, filled, 84% on As, 16% on In"], "r²SCAN+rVV10 with spin–orbit coupling": ["1.35: filled"]}, "nearest_atoms": ["In 0.00 0.00 2.74", "As 0.00 1.99 0.29", "As 1.72 -1.00 0.29", "As -1.72 -1.00 0.29", "As 1.83 1.05 -1.05", "As -1.83 1.05 -1.05", "As 0.00 -2.12 -1.05"], "next_states_found": [{"higher_by_eV": {"HSE06": 0.01}, "net_spin_μB": 1, "structure": "One In lies 2.28 Å beyond the sheet's outer plane of atoms, bridging two atoms, with 2 As at 3.04 Å. The sheet bends by 0.3 Å across the cell."}]}, {"charge": -1, "method": "HSE06", "net_spin_μB": 0, "structure": "One In lies 2.28 Å beyond the sheet's outer plane of atoms, in a hollow, with 3 As at 3.10 Å. The sheet bends by 0.3 Å across the cell.", "Bader_charges_e": ["In +0.41"], "one_electron_levels_in_the_gap_eV": {"HSE06": ["1.67: filled, 88% on As, 12% on In"], "r²SCAN+rVV10 with spin–orbit coupling": ["1.34 (×2): filled"]}, "charge_correction_eV": 0.63, "nearest_atoms": ["In 0.00 0.00 2.70", "As -1.69 -0.98 0.29", "As 0.00 1.96 0.29", "As 1.70 -0.98 0.29", "As -1.82 1.05 -1.05", "As 1.83 1.05 -1.05", "As 0.01 -2.11 -1.05"], "next_states_found": [{"higher_by_eV": {"HSE06": 0.07}, "net_spin_μB": 0, "structure": "One In lies 2.37 Å beyond the sheet's outer plane of atoms, in a hollow, with 3 As at 2.98 and 3.12 (×2) Å. Of the host's atoms, these have drawn apart: As–As from 2.47 to 3.57 Å."}, {"higher_by_eV": {"HSE06": 0.13}, "net_spin_μB": 2, "structure": "One In lies 2.22 Å beyond the sheet's outer plane of atoms, in a hollow, with 3 As at 2.99 and 3.16 (×2) Å. The sheet bends by 0.4 Å across the cell."}]}], "lowest_neutral_shapes_of_the_search": [{"method": "r²SCAN+rVV10, roughly, in the small cell", "above_the_lowest_eV": 0.0, "net_spin_μB": 1, "structure": "One In lies 2.22 Å beyond the sheet's outer plane of atoms, bridging two atoms, with 2 As at 3.00 Å."}, {"method": "r²SCAN+rVV10, roughly, in the small cell", "above_the_lowest_eV": 0.09, "net_spin_μB": 1, "structure": "One In lies 2.30 Å beyond the sheet's outer plane of atoms, with 3 As at 2.98 and 3.21 (×2) Å."}], "run_times": ["r²SCAN+rVV10 single point in our DFT code (32 atoms): 14 s on 4 vCPUs (AMD EPYC).", "r²SCAN+rVV10 rough relaxations of the search, up to eight in turn, in our DFT code, 20 runs (33 atoms): 41 to 10,299 s each on 4 vCPUs (AMD EPYC 9755).", "relaxations with a learned potential, and not DFT (33 atoms): 2 s on one shared H100.", "r²SCAN+rVV10 single point in our DFT code, 5 runs (72 to 73 atoms): 25 to 121 s each on 16 vCPUs (AMD EPYC, AMD EPYC 9755, Intel Xeon).", "r²SCAN+rVV10 relaxation in our DFT code, 15 runs (73 atoms): 100 to 614 s each on 16 vCPUs (AMD EPYC 9755, Intel Xeon 6975P-C).", "HSE06 single point in our DFT code (72 atoms): 18 s on one H200.", "HSE06 relaxation in our DFT code, 10 runs (73 atoms): 13 to 32 s each on one H100.", "HSE06 search for a lower electronic state in our DFT code, 6 runs (73 atoms): 24 to 39 s each on one H100.", "r²SCAN+rVV10 search for a lower electronic state in our DFT code, 6 runs (73 atoms): 165 to 333 s each on 16 vCPUs (AMD EPYC 9755).", "screened hybrid single point in our DFT code (72 atoms): 23 s on one H200.", "screened hybrid single point with a search for a lower electronic state in our DFT code, 3 runs (73 atoms): 35 to 63 s each on one H100.", "rev-vdW-DF2 single point in our DFT code (72 atoms): 17 s on 16 vCPUs (AMD EPYC).", "rev-vdW-DF2 relaxation with a search for a lower electronic state in our DFT code, 3 runs (73 atoms): 87 to 270 s each on 16 vCPUs (AMD EPYC 9755).", "r²SCAN+rVV10 spin–orbit single point in our DFT code (72 atoms): 10 s on one H200.", "r²SCAN+rVV10 spin–orbit single point with a search for a lower electronic state in our DFT code, 3 runs (73 atoms): 14 to 25 s each on one H100."]}